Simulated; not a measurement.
{"formula": "RbUV2O8", "space_group": "P-3m1", "property": "effective masses", "method": {"name": "r²SCAN+U without spin–orbit coupling or phonons, as the bare bands' conductivity masses, averaged over each edge's carriers at 300 K", "program": "The DFT code and BoltzTraP2 26.3.1"}, "notes": ["A carrier's mass is the harmonic mean over directions.", "The distance to the next band is the least at one k-point, among the states within 0.1 eV of the edge.", "A density-of-states mass is that of one band with both spins which would hold as many carriers.", "The moments are held in their order, which a real crystal may have lost at 300 K. Another order, even of nearly the same energy, can halve or double a heavy mass.", "Values are capped at 50 mₑ. A heavier mass is only rough, and the interpolation's noise can make it far too light.", "These masses can depend strongly on the U, and with the same U two codes differed by a quarter in one of our tests. Real carriers in such a crystal may hop as small polarons, which are left out.", "In reality an actinide's 5f bands are much changed by spin–orbit coupling and by correlation, which are left out, so the figures for any edge that is made of them are only a rough guide.", "The remaining notes are on the crystal's structure and ground state.", "The ground state's moments on uranium are the spins alone, without the orbital moments that spin–orbit coupling brings. The real moments on uranium, and their order, may be quite different, or they may vanish.", "In our tests on UO₂, CeO₂ and CeF₃, the gap in r²SCAN+U was about 1 to 3 eV too narrow (against the measured gaps in Chen and Kaltsoyannis, J. Phys. Chem. C 126, 11426, 2022; Lukens et al., Chemical Science, 2023; and Itoh et al., Journal of Luminescence, 2009).", "With spin–orbit coupling a gap in r²SCAN+U is usually too narrow, so it needn't be nearer the real one than the gap without.", "r²SCAN+U can choose the wrong magnetic order, or give one to a crystal that really has none."], "caution": "Some of these results are doubtful; see the notes after them.", "structure": {"cell": {"a": 5.808, "c": 7.78}, "sites": [["Rb", "1a", 0, 0, 0], ["U", "1b", 0, 0, 0.5], ["V", "2d", "1/3", "2/3", 0.2599], ["O", "2d", "1/3", "2/3", 0.0531], ["O", "6i", 0.169, 0.831, 0.3335]], "relaxed_in": "r²SCAN+U (U = 1 eV on uranium and 1 eV on V)", "starting_structure": "a calculated one from the Alexandria database"}, "values": {"electron_mass_mₑ": 1.8, "electron_masses_by_direction_mₑ": {"in the ab plane": 1.2, "along c": "over 50"}, "electron_density_of_states_mass_mₑ": 2.9, "effective_density_of_conduction_states_at_300_K_per_cm3": 1.2e+20, "conduction_bottom_at": "A", "distance_to_the_next_conduction_band_of_its_spin_eV": 0.0, "distance_to_the_conduction_bottom_of_the_other_spin_eV": 0.27, "hole_mass_mₑ": "over 50", "hole_masses_by_direction_mₑ": {"in the ab plane": "over 50", "along c": "over 50"}, "hole_density_of_states_mass_mₑ": 26, "effective_density_of_valence_states_at_300_K_per_cm3": 3.4e+21, "valence_top_at": "K", "distance_to_the_next_valence_band_of_its_spin_eV": 1.03, "distance_to_the_valence_top_of_the_other_spin_eV": 1.06}, "ground_state": {"method": "r²SCAN+U", "program": "dft", "energy_above_hull_meV_per_atom": 14, "magnetic_order": "ferromagnetic", "kind_of_order_is_decided_in_this_method": false}, "notes_on_the_results": {"notes": ["Electrons, whose edge lies at A: 1.19 mₑ in the ab plane and 110 along c, with a harmonic mean of 1.78. Their density-of-states mass, that of one band with both spins which would hold as many carriers as all their valleys do, is 2.88 mₑ. Two bands of one spin meet at the edge, to within 5 meV. The other spin's edge lies about 0.27 eV higher.", "Holes, whose edge lies at K: 680 mₑ in the ab plane and 2100 along c, with a harmonic mean of 880. Their density-of-states mass, that of one band with both spins which would hold as many carriers as all their valleys do, is 26.3 mₑ. At the edge's own wavevector, the next band of its spin lies 1.33 eV lower. Among the states within 0.1 eV of the edge, that vertical distance falls to about 1.03 eV. The other spin's edge lies about 1.06 eV lower.", "The remaining notes are on the crystal's structure and ground state.", "The magnetic order is undecided, since the lowest states are too close to rank with confidence."], "on_the_method": {"known_error": "We have no test on magnets or on bands as narrow as its holes', whose masses depend strongly on the functional and the U, and whose real carriers often hop as small polarons."}}, "run_times": {"this_property": ["r²SCAN+U single point with band energies, 6 runs (12 atoms, 288 k-points, spin-polarised): from 10 s (bands at 38 k-points) to 56 s (bands at 320 k-points) on 16 vCPUs, summing to 3.1 min.", "BoltzTraP2, band interpolation and Boltzmann transport (12 atoms, 6 bands, 312 irreducible k-points): 6 s on 4 vCPUs (AMD EPYC).", "Together these used 51 vCPU-minutes."]}}